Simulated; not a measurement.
{"formula": "CsInNpCl6", "space_group": "P312", "property": "orbital make-up of the electronic states", "method": {"name": "r²SCAN+U (U = 1 eV on Np), with Löwdin's projections of the states", "program": "dft", "known_error": "We haven't tested it with a U on an f shell, and without a U another choice of orbitals often changes a share by 10 to 60% of itself, and typically moves a centre by 0.1 eV, or by 0.3 for an early metal's d and 0.7 for a metal's p."}, "notes": ["The DFT code projects the states on free atoms' orbitals, made orthogonal by Löwdin's method, and our own script averages over energy, so counts and shares are approximate.", "A shell's centre is the mean energy of the middle 80% of its filled states, over all its element's atoms, and its marks are the means around their 10% and 90% points. Its count includes its share of the bonds, so a formally empty shell has one too.", "Energies are from the valence-band top, and states are counted down to −12 eV, or −17 for Cs 5p, In 5s, In 5p, Np 6d and Cl 3p. A shell may have gaps between its marks, so its centre is a mean and needn't be a level. Weight in a distant band can pull a mark far out, and the centre too.", "The U lowers the filled states of the shell that it acts on and raises the empty ones, so these figures depend on its size.", "In reality the 5f states of Np are much changed by spin–orbit coupling and by correlation, which are left out, so their figures are only a rough guide.", "The shares of the highest filled and the lowest empty state are means over any states that are degenerate with them. Those within 0.3 eV can differ, since a flatter band nearby can outweigh that state.", "The rest of the states lies in shells that aren't named, such as most elements' outer s, or in no orbital, as between the atoms. Most metals' empty p shells aren't projected on, so their neighbours' counts and shares take in part of that weight.", "The empty d shell of Cs isn't projected on, so the other atoms' shares take in part of that weight.", "The d shell of Np is wide enough to take in part of the neighbours' states, so its weight in the filled states can be too high.", "These states are calculated without spin–orbit coupling, which would split Cs 5p and In 5p.", "The remaining notes are on the crystal's structure and ground state.", "The ground state's moments on neptunium are the spins alone, without the orbital moments that spin–orbit coupling brings. The real moments on neptunium, and their order, may be quite different, or they may vanish.", "r²SCAN+U can choose the wrong magnetic order, or give one to a crystal that really has none."], "caution": "The crystal's structure or ground state is in some doubt; see the notes after the results.", "values": {"filled_shells": {"Cs 5p": {"electrons_per_atom": 6.0, "centre_eV": -7.26, "lower_mark_eV": -7.3, "upper_mark_eV": -7.2}, "In 5s": {"electrons_per_atom": 1.9, "centre_eV": -1.64, "lower_mark_eV": -4.0, "upper_mark_eV": -0.1}, "In 5p": {"electrons_per_atom": 0.7, "centre_eV": null, "lower_mark_eV": null, "upper_mark_eV": -2.0}, "Np 6d": {"electrons_per_atom": 2.1, "centre_eV": null, "lower_mark_eV": null, "upper_mark_eV": -2.5}, "Np 5f": {"electrons_per_atom": 3.8, "centre_eV": -1.61, "lower_mark_eV": -2.5, "upper_mark_eV": -0.9}, "Cl 3p": {"electrons_per_atom": 5.4, "centre_eV": -2.44, "lower_mark_eV": -3.5, "upper_mark_eV": -1.6}}, "shares_within_0.3_eV_of_the_valence_band_top_percent": {"In 5s": 53, "Cl 3p": 35, "Np 5f": 6, "Np 6d": 3, "the rest": 3}, "shares_within_0.3_eV_of_the_conduction_band_bottom_percent": {"Np 5f": 84, "Cl 3p": 13, "the rest": 2}, "shares_of_the_highest_filled_state_percent": {"In 5s": 47, "Cl 3p": 40, "Np 5f": 7, "Np 6d": 3, "the rest": 3}, "shares_of_the_lowest_empty_state_percent": {"Np 5f": 86, "Cl 3p": 11, "the rest": 2}, "other_spins_edge_below_the_valence_band_top_eV": 0.11, "other_spins_edge_above_the_conduction_band_bottom_eV": 0.68, "top_and_bottom_have_opposite_spins": false}, "structure": {"cell": {"a": 7.794, "c": 6.885}, "sites": [["Cs", "1a", 0, 0, 0], ["In", "1d", "1/3", "2/3", 0.5], ["Np", "1f", "2/3", "1/3", 0.5], ["Cl", "6l", 0.397, 0.0495, 0.7162]], "relaxed_in": "r²SCAN+U (U = 1 eV on Np)", "starting_structure": "a calculated one from the Alexandria database"}, "ground_state": {"method": "r²SCAN+U", "program": "dft", "energy_above_hull_meV_per_atom": 131, "magnetic_order": "ferromagnetic", "kind_of_order_is_decided_in_this_method": false}, "notes_on_the_results": {"notes": ["Part of In 5p lies far down, among the s bands, which pull its lower mark down to −14.5 eV, and can pull its centre too, which comes out at −4.75 eV, so neither is given as a value.", "Part of Np 6d lies far down, among the s bands, which pull its lower mark down to −14.7 eV, and can pull its centre too, which comes out at −5.25 eV, so neither is given as a value.", "The highest energy at which Cs 5p holds most of the states is −7.24 eV, and the next band begins 3.10 eV above that.", "The remaining notes are on the crystal's structure and ground state.", "The magnetic order is undecided, since the lowest states are too close to rank with confidence.", "The gap depends on the order: in r²SCAN+U and on the same k-points, another state, with opposed spins and no net moment, has a gap that is 0.08 eV wider.", "The electrons with a U may settle in several states, and this is the lowest that a search found in this cell."]}, "run_times": {"this_property": ["r²SCAN+U single point with density of states (9 atoms, 4×4×4 k-mesh, 8×8×8 k-mesh for the density of states, spin-polarised): 46 s on 16 vCPUs (Intel Xeon)."]}}